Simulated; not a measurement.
{"formula": "C4H20MnN4O18V6", "space_group": "P-1", "property": "surface energy and band edges", "of": {"face": "(0 0 1)", "termination": "O (out of V2OH), with V at 1.65 Å, half a plane of O at 1.89 Å, O at 2.32 Å, OH at 2.52 Å, OH2 at 3.31 Å, CH at 3.46 Å, V2H (out of V2OH) at 3.86 Å and CNH at 4.14 Å beneath it as cut"}, "method": {"name": "r²SCAN+U+rVV10 (U = 1.7 eV on Mn and 1 eV on V) on a slab, with HSE06 for the band edges that are marked so", "program": "dft", "known_error": "Magnets with a gap are untested, and on ten faces of other crystals ionisation energies were on average 0.8 eV too low in r²SCAN and 0.4 eV off in HSE06, and up to 1.7 and 1.1 too low. No slab in those tests had a U."}, "notes": ["The slab was started in the crystal's magnetic order, and no other was tried at the face.", "The band edges are the crystal's own, and leave out the face's states in the gap.", "Layers, chains or molecules can stay where the learned potential left them, with forces under the limit, so the outer atoms' moves are unsure.", "The moments are sizes, for each element's outermost atoms, however deep those lie. Each is within a sphere whose radius is about 0.4 of its atom's shortest bond, so a change in that bond at the face changes the value by that alone.", "The cut isn't flat, but goes round some atoms.", "The cut breaks 3.0 Mn–O (2.17 Å) bonds per nm², besides 6.0 H···O (1.93 to 2.27 Å) hydrogen bonds, for the two new faces together.", "With a U, the d or f electrons at a face may have several states, and no other was sought.", "The slab is bare and stoichiometric. A learned potential (PET-OMat) chose its cut and starting positions, from which r²SCAN+U+rVV10 relaxed it, with its middle held. A reconstruction may have been missed.", "The remaining notes are on the crystal's structure and ground state.", "In our tests on oxides, the gap in r²SCAN with a U missed measured ones by 0.5 eV on average, and was about as often too wide as too narrow.", "r²SCAN+U+rVV10 can choose the wrong magnetic order, or give one to a crystal that really has none."], "caution": "Some of these results are doubtful; see the notes after them.", "structure": {"cell": {"a": 8.007, "b": 8.363, "c": 8.714, "alpha": 77.78, "beta": 63.49, "gamma": 83.6}, "sites": [["N", "2i", 0.28, 0.6671, 0.2088], ["N", "2i", 0.3181, 0.3639, 0.8226], ["H", "2i", 0.1595, 0.7164, 0.2015], ["H", "2i", 0.2346, 0.2843, 0.9362], ["H", "2i", 0.245, 0.5737, 0.3166], ["H", "2i", 0.234, 0.4128, 0.7629], ["H", "2i", 0.2878, 0.8765, 0.3016], ["H", "2i", 0.3558, 0.6175, 0.0972], ["H", "2i", 0.3598, 0.4588, 0.8557], ["H", "2i", 0.4261, 0.1758, 0.6787], ["H", "2i", 0.4492, 0.6393, 0.4174], ["H", "2i", 0.4596, 0.8664, 0.0875], ["Mn", "1a", 0, 0, 0], ["V", "2i", 0.0241, 0.7133, 0.7443], ["V", "2i", 0.1737, 0.2285, 0.5345], ["V", "2i", 0.4151, 0.7915, 0.7554], ["C", "2i", 0.3872, 0.7958, 0.2185], ["C", "2i", 0.4799, 0.276, 0.7042], ["O", "2i", 0.014, 0.2164, 0.4469], ["O", "2i", 0.0544, 0.4686, 0.1608], ["O", "2i", 0.0719, 0.1603, 0.7496], ["O", "2i", 0.0828, 0.1641, 0.1078], ["O", "2i", 0.2308, 0.4187, 0.5027], ["O", "2i", 0.2695, 0.7149, 0.683], ["O", "2i", 0.2856, 0.9163, 0.8908], ["O", "2i", 0.381, 0.1121, 0.4242], ["O", "2i", 0.4798, 0.6331, 0.8668]], "relaxed_in": "r²SCAN+U+rVV10 (U = 1.7 eV on Mn and 1 eV on V)", "starting_structure": "a measured one from the Crystallography Open Database", "slab": {"atoms": 159, "thickness_A": 23.0, "surface_cell": {"a": 8.01, "b": 8.36, "gamma": 83.6}}}, "values": {"surface_energy_J_per_m2": 0.46, "ionisation_energy_eV": 7.88, "electron_affinity_eV": 5.94, "ionisation_energy_hse06_eV": 8.47, "electron_affinity_hse06_eV": 5.61, "gap_at_face_eV": 1.6, "filled_surface_states_above_valence_top_eV": 0.34, "tensile_surface_stress_averaged_over_directions_N_per_m": 0.3, "outer_atoms_move_out_from_slab_middle_A": {"O": -0.09}, "moment_within_spheres_of_topmost_atoms_μB": {"Mn": 4.01}, "their_moment_within_spheres_in_the_crystal_μB": {"Mn": 4.14}}, "ground_state": {"method": "r²SCAN+U+rVV10", "program": "dft", "energy_above_hull_meV_per_atom": 110, "magnetic_order": "ferromagnetic", "kind_of_order_is_decided_in_this_method": false}, "notes_on_the_results": {"notes": ["The surface energy isn't converged with thickness, or else the two slabs' spins or orbitals are in different states: a thinner slab gives 0.55 J/m².", "The remaining notes are on the crystal's structure and ground state.", "The magnetic order is undecided, since the lowest states are too close to rank with confidence. The spins lie 8.0 Å or more apart and hardly couple, so they would be paramagnetic at all but the lowest temperatures."]}, "run_times": {"this_property": ["The learned potential PET-OMat, first guess at the structure, which DFT may not use (53 atoms): 31 s on 4 vCPUs (AMD EPYC).", "The learned potential PET-OMat, screening and relaxations of candidate slabs, 6 runs: from 10 s (at most 96 atoms) to 24 min (at most 200 atoms, 13 faces) on 16 vCPUs, summing to 36 min.", "r²SCAN+U+rVV10 relaxation in a fixed cell, 6 runs (4 k-points, spin-polarised, cell with vacuum): from 77 s (106 atoms, 5 steps) to 8.4 min (212 atoms, 8 steps) on 16 vCPUs (Intel Xeon), summing to 26 min.", "r²SCAN+U+rVV10 single point, 12 runs (spin-polarised): from 26 s (53 atoms, 3×3×3 k-mesh) to 5.0 min (212 atoms, 6 k-points, cell with vacuum) on 16 vCPUs (Intel Xeon), summing to 21 min.", "r²SCAN+U+rVV10 single point with band energies, 4 runs (spin-polarised): from 20 s (53 atoms, 18 k-points, bands at 1 k-point) to 7.9 min (212 atoms, 6 k-points, bands at 17 k-points, cell with vacuum) on 16 vCPUs (Intel Xeon), summing to 17 min.", "HSE06 single point with band energies (53 atoms, 18 k-points, bands at 4 k-points, spin-polarised): 2.2 min on 32 vCPUs (Intel Xeon).", "HSE06 single point, 3 runs (spin-polarised, cell with vacuum): from 3.9 min to 7.1 min (both of those: 106 atoms, 4 k-points) on 16 vCPUs (Intel Xeon), summing to 16 min.", "Together these used 32 vCPU-hours.", "These runs were for 3 cuts of its faces together."]}}